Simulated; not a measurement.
{"formula": "HgSe", "space_group": "F-43m", "property": "the elastic constants, and the bulk, shear and Young's moduli, in a hybrid", "method": {"name": "small strains in a hybrid, starting from the crystal as relaxed in r²SCAN0", "program": "dft", "run_in": "r²SCAN0", "as_run": ["The DFT code strained the relaxed crystal in r²SCAN0. Its stresses are corrected for a coarse k-mesh by runs of r²SCAN. r²SCAN has next to no gap there, so that correction is rough. With unscreened exchange a metal's shear constants may be further off."], "in_general": "The crystal is strained slightly along each independent direction, in the hybrid that relaxed it and its own magnetic order. Each cell's atoms are relaxed on a coarse k-mesh, and r²SCAN's change of stress on a fine one corrects for that, except in a magnetic or correlated insulator, or where a strain nearly closes r²SCAN's gap. The moduli are Hill's means at 0 K. The DFT code relaxes the crystal and each strained cell's atoms, and gives the stresses. Our own scripts combine them and fit the constants."}, "caution": "Some of these results are doubtful; see the notes after them.", "structure": {"cell": {"a": 6.137}, "sites": [["Hg", "4a", 0, 0, 0], ["Se", "4c", 0.25, 0.25, 0.25]], "relaxed_in": "r²SCAN0", "starting_structure": "a measured one from the Crystallography Open Database"}, "values": {"bulk_modulus_in_GPa": 55, "shear_modulus_in_GPa": 16, "Young's_modulus_in_GPa": 44}, "notes_on_the_results": {"notes": ["The DFT code strained the relaxed crystal in r²SCAN0. Its stresses are corrected for a coarse k-mesh by runs of r²SCAN. r²SCAN has next to no gap there, so that correction is rough. With unscreened exchange a metal's shear constants may be further off.", "Elastic constants in GPa (atoms relaxed under strains of about 2%): C₁₁ = 66.9, C₁₂ = 49.5, C₄₄ = 24.3.", "A polycrystal, by Hill's mean: bulk modulus 55.3 GPa, shear modulus 16.1 GPa, Young's modulus 44.1 GPa, Poisson's ratio 0.37.", "With 1,000 k-points on the coarse mesh in place of 729, the bulk and shear moduli are 55.3 and 16.1 GPa, and single strains' stiffnesses move by up to 1%.", "Held at the hybrid's lattice and not its own, and with its atoms relaxed, r²SCAN gives a bulk modulus of 55.7 GPa and a shear modulus of 12.7 GPa."], "on_the_method": {"caveats": ["With 1,000 k-points on the coarse mesh in place of 729, the bulk and shear moduli are 55.3 and 16.1 GPa, and single strains' stiffnesses move by up to 1%."]}}, "run_times": {"this_calculation": ["r²SCAN relaxation in a fixed cell for the elastic constants (2 atoms, 19×19×19 k-mesh, 1 step): 31 s on 4 vCPUs (AMD EPYC).", "r²SCAN relaxation in a fixed cell for the elastic constants, 2 runs (2 atoms, 19×19×19 k-mesh, 3 steps): 51 to 55 s each on 16 vCPUs (Intel Xeon).", "r²SCAN0 relaxation in a fixed cell for the elastic constants, 2 runs (2 atoms, 9×9×9 k-mesh, 4 steps): 2.2 to 6.7 min each on 16 vCPUs.", "r²SCAN single point for the elastic constants, 6 runs (2 atoms): from 3 s (9×9×9 k-mesh) to 29 s (19×19×19 k-mesh) on 4 vCPUs, summing to 71 s.", "r²SCAN0 single point for the elastic constants, 2 runs (2 atoms, 10×10×10 k-mesh): 61 to 71 s each on 16 vCPUs.", "Together these used 3.5 vCPU-hours."]}}